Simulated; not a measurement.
{"fragment": "Co(iPr-dad)2", "formula": "CoC16H32N4", "abbreviations": {"iPr-dad": "1,4-diisopropyl-1,4-diazabutadiene, C8H16N2"}, "face": "CoSi₂(110)", "about": "Part of a network of reactions for the thermal atomic layer deposition of CoSi2 on itself. The slab was cut from the crystal at rev-vdW-DF2's lattice (a = 5.349 Å), and is 7.6 Å thick, with its lowest 60% of atoms held and Co and Si outermost. In rev-vdW-DF2 its surface energy is 16% above that of the lowest face that was tried, (111), at chemical potentials midway between those of the film's equilibria with its two neighbouring solids. In rev-vdW-DF2's tests of this slab with Cl, CO and an adatom, a finer k-mesh than the energies' moved an energy of adsorption by up to 0.03 eV (1.8%), a wider cell (where the site was the same) by 0.02 eV (1.3%), and more held layers by 0.03 eV (1.8%), where the percentages are of those energies' mean size.", "method": "Plane-wave PAW DFT. rev-vdW-DF2 made the structures and vibrations, from starts that learned potentials proposed, and r²SCAN+rVV10, optB88-vdW and RPBE are single points on those structures. optB88-vdW is close kin to rev-vdW-DF2, so their agreement shows little, and RPBE has no dispersion, so it binds large fragments too weakly. A star marks what is adsorbed. Each fragment is alone in its cell on a clean face, where a film that grows is crowded and rough. Energies are electronic, with no zero-point energy unless they say so. The slab is Co40Si80, with its lowest 72 atoms held, in a cell of 1.62 nm² by 30 Å, with a dipole correction. Its k-mesh is 2×2 shifted for structures and 2×2 shifted for energies, which are extrapolated from a Gaussian smearing of 0.2 eV. Each energy had a search for lower electronic states. rev-vdW-DF2's also tested for a magnet, and the other methods have spin only where it found one. Free molecules and solids were relaxed in rev-vdW-DF2 too, in cells and meshes of their own, and each method has one cutoff for them and the slab. Atoms count as bonded within 1.22 times the sum of their covalent radii plus 0.1 Å, and hollows of different stacking aren't told apart. Wavenumbers are with the slab held still, so by the reduced mass the stretch of a bond to one of its atoms is too low, by up to about half where that atom is much the lighter.", "search": "The learned potential PET-MAD relaxed 112 starts, which were made by bringing the free molecule down onto the face, so a form that lies behind a barrier isn't among them. It then tried 96 changes to the lowest. Another learned potential relaxed 144 more starts. DFT relaxed 5 of the proposed structures. Its state came from none of those searches' starts, but from a second search or a saddle's descent. Its metal stayed off the slab. ", "known_errors": ["Against 9 binding energies of H, O and small molecules on Ru, Rh and Ir, derived from measurements, the mean absolute error was 0.33 eV (29% of the mean size) in rev-vdW-DF2, 0.49 (43%) in r²SCAN+rVV10, 0.33 (29%) in optB88-vdW and 0.29 (25%) in RPBE. In rev-vdW-DF2, all of them were too strong. RPBE's error is mostly that of NH₃ and two alkanes, which it binds too weakly or not at all. In rev-vdW-DF2, 7 differences between them of over 0.2 eV (0.61 on average) were 25% off, and 100% had the right sign. So rev-vdW-DF2 missed our pass mark (0.2 eV and 25%, with differences under 50% off and 85% right in sign). Trends between faces are barely tested. No measured case had a halogen, a precursor or a large ligand, or was on Mo or a compound.", "In all 26 whole reactions that were checked against tabulated enthalpies (of metal halides, carbonyls and RuO₄), all four methods put the way from the gaseous precursor to the film too far uphill, by a mean 1.6 to 1.9 eV a molecule (47% to 57% of the mean size). Their spread doesn't show this error, and how it's shared among the steps is unknown.", "A random 75 early fragments were searched again, about three times as hard and from another seed. In rev-vdW-DF2 that found a state over 0.1 eV lower (3% of a mean formation energy) in 6 of them, by at most 0.8 eV. The larger ones among them had had about 50 to 65 starts on PET-MAD, where later ones have 112."], "adsorption_energy_eV": {"reaction": "Co(iPr-dad)2(g) → Co(iPr-dad)2*", "unpaired_electrons_in_the_gas": 1, "rev-vdW-DF2": -1.9, "r²SCAN+rVV10": -2.29, "optB88-vdW": -2.06, "RPBE": 1.47, "range": "3.76 eV, 195% of their mean size (0.39 eV without RPBE)", "signs": "differ, but only by RPBE's"}, "formation_energy_eV": {"reaction": "Co(solid) + 16 CH4(g) + 4 NH3(g) → Co(iPr-dad)2* + 22 H2(g)", "rev-vdW-DF2": 14.12, "r²SCAN+rVV10": 15.56, "optB88-vdW": 13.57, "RPBE": 21.09, "range": "7.52 eV, 47% of their mean size (1.99 eV without RPBE)", "signs": "agree"}, "desorption": {"about": "Whole, by detailed balance with an ideal gas, assuming that every collision sticks with no barrier, on 15 sites a nm². It may react sooner. The adsorbate's atoms vibrate harmonically on a rigid slab, with imaginary modes and those under 50 cm⁻¹ raised to that, which understates the entropy of what is loosely bound.", "°C": [200, 300, 400], "rev-vdW-DF2_zero_point_change_on_adsorbing_eV": 0.08, "free_energy_of_adsorption_at_10_Pa_eV": {"rev-vdW-DF2": [0.06, 0.46, 0.86], "r²SCAN+rVV10": [-0.33, 0.07, 0.47], "optB88-vdW": [-0.1, 0.31, 0.71]}, "log10_rate_constant_per_s": {"rev-vdW-DF2": [4.3, 7.7, 10.0], "r²SCAN+rVV10": [0.1, 4.2, 7.1], "optB88-vdW": [2.6, 6.3, 8.8], "range": [4.2, 3.5, 2.9]}, "unbound_at_this_structure_or_too_weakly_bound_for_a_rate_in": ["RPBE"]}, "in_rev-vdW-DF2": {"bonded": "N to 1 Si (×2); C to 1 Co (×2)", "bonds_to_the_slab_Å": {"N12–Si(s)": [1.91], "C13–Co(s)": [2.05], "N38–Si(s)": [1.94], "C39–Co(s)": [2.04]}, "own_bonds_Å": {"C2–C6": 1.53, "C6–C8": 1.53, "Co1–N12": 2.07, "C6–N12": 1.52, "N12–C13": 1.48, "C13–C15": 1.42, "Co1–N17": 1.96, "C15–N17": 1.31, "N17–C18": 1.49, "C18–C20": 1.53, "C18–C24": 1.53, "C28–C32": 1.53, "C32–C34": 1.53, "Co1–N38": 2.05, "C32–N38": 1.52, "N38–C39": 1.48, "C39–C41": 1.43, "Co1–N43": 1.95, "C41–N43": 1.31, "N43–C44": 1.48, "C44–C46": 1.53, "C44–C50": 1.53}, "bader_charge_e": -1.08, "bader_charges_e": {"Co1": 0.88, "C2": 0.0, "C6": 0.3, "C8": 0.02, "N12": -1.24, "C13": 0.1, "C15": 0.56, "N17": -1.11, "C18": 0.33, "C20": 0.02, "C24": 0.01, "C28": -0.0, "C32": 0.29, "C34": 0.02, "N38": -1.22, "C39": 0.1, "C41": 0.56, "N43": -1.12, "C44": 0.34, "C46": 0.01, "C50": 0.02}, "work_function_eV": {"clean": 5.1, "with_it": 3.52}, "d_band_centre_of_the_bonded_atoms_when_clean_eV": -1.15, "moment_of_the_cell_μB": 0.74, "largest_move_of_a_slab_atom_Å": 0.39, "wavenumbers_cm-1": "48 66 68 76 83 91 95 118 128 130 141 143 145 152 161 175 184 206 219 222 233 235 250 252 257 269 274 279 284 299 307 311 314 334 340 353 387 395 399 407 415 478 488 491 504 537 542 581 595 633 639 729 734 763 767 838 838 856 863 877 879 884 886 896 900 902 911 917 919 924 931 948 953 1008 1011 1061 1066 1083 1095 1100 1102 1106 1114 1133 1143 1146 1149 1152 1159 1257 1267 1274 1285 1293 1302 1311 1314 1322 1331 1336 1341 1344 1349 1357 1358 1361 1361 1366 1375 1378 1397 1400 1421 1424 1426 1428 1431 1432 1437 1440 1440 1448 1450 1452 1456 1550 1556 2784 2817 2852 2923 2934 2936 2942 2947 2952 2953 2958 2959 2964 2968 2982 2995 2997 3000 3002 3004 3004 3006 3007 3007 3009 3011 3022 3028 3030 3046 3078 3108", "poses_and_their_eV_above_it_on_the_structures_mesh": [["N to 1 Si (×2); C to 1 Co (×2)", 0.0], ["C to 1 Co", 0.25], ["C to 1 Co", 0.27], ["no bond to the slab", 0.36]], "structure_Å": "Co1 0.00 0.00 2.61; C2 -0.36 4.39 3.01; H3 -1.40 4.47 3.36; H4 0.27 5.03 3.65; H5 -0.31 4.83 1.99; C6 0.19 2.96 3.07; H7 1.26 3.05 2.80; C8 0.03 2.45 4.51; H9 0.37 1.42 4.63; H10 -1.03 2.48 4.80; H11 0.59 3.09 5.20; N12 -0.37 1.97 2.08; C13 -1.85 2.04 1.99; H14 -2.26 3.04 2.19; C15 -2.50 1.05 2.78; H16 -3.57 1.20 2.99; N17 -1.84 0.04 3.28; C18 -2.63 -0.79 4.23; H19 -1.92 -1.46 4.71; C20 -3.24 0.06 5.36; H21 -4.04 0.72 5.01; H22 -3.67 -0.61 6.12; H23 -2.46 0.67 5.85; C24 -3.69 -1.62 3.52; H25 -4.21 -2.29 4.23; H26 -3.25 -2.24 2.72; H27 -4.46 -0.98 3.05; C28 4.24 1.19 2.93; H29 4.84 0.29 2.77; H30 4.69 1.77 3.76; H31 4.32 1.84 2.03; C32 2.77 0.90 3.26; H33 2.29 1.86 3.42; C34 2.72 0.12 4.58; H35 1.69 -0.18 4.85; H36 3.12 0.75 5.39; H37 3.33 -0.80 4.54; N38 1.99 0.20 2.16; C39 2.49 -1.18 2.00; H40 3.56 -1.29 2.24; C41 1.69 -2.14 2.69; H42 2.11 -3.14 2.85; N43 0.49 -1.83 3.10; C44 -0.25 -2.89 3.82; H45 -1.31 -2.74 3.57; C46 0.07 -4.32 3.39; H47 1.06 -4.67 3.73; H48 0.03 -4.43 2.28; H49 -0.68 -5.00 3.80; C50 -0.02 -2.74 5.33; H51 1.02 -3.01 5.57; H52 -0.18 -1.70 5.67; H53 -0.69 -3.40 5.90; Si(s) -0.13 2.32 0.22; Co(s) -2.34 1.52 0.07; Si(s) 2.25 0.60 0.28; Co(s) 2.23 -1.72 0.05"}, "run_times": ["a search for a fragment's poses with the learned potential PET-MAD (173 atoms): 3,213 s on 16 vCPUs (Intel Xeon).", "relaxations with a learned potential, and not DFT (173 atoms): 72 s on one shared H100.", "rev-vdW-DF2 relaxation of a slab, 6 runs (120 to 173 atoms): 55 to 1,470 s each on 16 vCPUs (AMD EPYC, AMD EPYC 9755, Intel Xeon).", "rev-vdW-DF2 single point on a slab, with a search for lower electronic states, 3 runs (120 to 173 atoms): 47 to 891 s each on 16 vCPUs (AMD EPYC, AMD EPYC 9755, Intel Xeon).", "r²SCAN+rVV10 single point on a slab, with a search for lower electronic states, 2 runs (120 to 173 atoms): 257 to 1,440 s each on 16 vCPUs (AMD EPYC, Intel Xeon 6975P-C).", "optB88-vdW single point on a slab, with a search for lower electronic states, 2 runs (120 to 173 atoms): 238 to 982 s each on 16 vCPUs (AMD EPYC 9755, Intel Xeon).", "RPBE single point on a slab, with a search for lower electronic states, 2 runs (120 to 173 atoms): 39 to 922 s each on 16 vCPUs (AMD EPYC, AMD EPYC 9755).", "rev-vdW-DF2 force constants of an adsorbate by finite differences in the DFT code, 9 runs (173 atoms): 3,639 to 6,906 s each on 16 vCPUs (AMD EPYC 9755, Intel Xeon Platinum 8488C)."]}